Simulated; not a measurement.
{"formula": "Cs2Se5", "space_group": "C2/m", "property": "spin–orbit splittings at the band edges", "method": {"name": "r²SCAN with spin–orbit coupling", "program": "dft", "known_error": "In our tests on 11 semiconductors with no atom heavier than tellurium, r²SCAN's split-off energies were typically 5% under the measured ones (in Carrier and Wei, arXiv:cond-mat/0403409), while its gaps are usually too narrow, and its spin splittings have had only one test against measurement (Sakano et al., arXiv:1205.3005)."}, "notes": ["The bands, and so the gap, were made self-consistent with spin–orbit coupling, with no atom moved.", "The crystal has an inversion, which with time reversal keeps every level twofold, so no band's spins are split.", "Coordinates of k are in the reciprocal axes of the conventional cell.", "The remaining notes are on the crystal's structure and ground state.", "The gap in r²SCAN+rVV10 is typically 20 to 30% too narrow, by our tests."], "structure": {"cell": {"a": 11.621, "b": 8.693, "c": 5.202, "beta": 116.92}, "sites": [["Cs", "4i", 0.3179, 0, 0.6347], ["Se", "2a", 0, 0, 0], ["Se", "8j", 0.0761, 0.2194, 0.7446]], "relaxed_in": "r²SCAN+rVV10", "starting_structure": "a calculated one from the Alexandria database"}, "values": {"r²SCAN_gap_without_the_coupling_eV": 1.16, "r²SCAN_gap_with_the_coupling_eV": 1.14, "valence_top_at": "Γ", "conduction_bottom_at": "zone-boundary point k = (1, 0, −0.5)", "valence_spin_splitting_meV": 0, "valence_spin_splitting_coefficient_α_eV_Å": 0, "conduction_spin_splitting_meV": 0, "conduction_spin_splitting_coefficient_α_eV_Å": 0}, "ground_state": {"method": "r²SCAN+rVV10", "program": "dft", "energy_above_hull_meV_per_atom": 10, "magnetic_order": "none"}, "notes_on_the_results": {"notes": ["Without the coupling, neither edge is a threefold level that lies clear of the other bands, so no split-off energy is given.", "The remaining notes are on the crystal's structure and ground state.", "The crystal lies 10 meV per atom above another structure of this formula, one from the Materials Project in space group P2_12_12_1."]}, "run_times": {"this_property": ["r²SCAN single point, 2 runs (7 atoms): 8 s (45 k-points) and 19 s (175 k-points) on 4 vCPUs (Intel Xeon).", "r²SCAN single point with band energies, 2 runs (7 atoms, 45 k-points): 10 s (bands at 10 k-points) and 19 s (bands at 79 k-points) on 4 vCPUs (Intel Xeon).", "r²SCAN+SOC single point with band energies (7 atoms, 45 k-points, with a search for the band edges over many further k-points): 13 s on 16 vCPUs (Intel Xeon).", "Together these used 7.2 vCPU-minutes."]}}